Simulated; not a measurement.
{"material": "amorphous Zr₄₈Si₂₆Hf₁₇La₉ oxide", "family": "amorphous high-κ oxides", "design": {"base": "Zr", "second": "La", "second_percent": 9, "third": "Hf", "third_percent": 17, "fourth": "Si", "fourth_percent": 26, "nitrogen": 0}, "nominal_atomic_percent": {"Hf": 5.75, "La": 3.05, "O": 66.16, "Si": 8.8, "Zr": 16.24}, "method": "The learned potential PET-MAD-S 1.6 cooled 6 melts of about 100 atoms (starting temperature 3900 to 4300 K) at 86 to 95 K/ps, with its pressure corrected to DFT's, to 45% of their starting temperature, and then to 300 K in a few ps. r²SCAN+rVV10 then relaxed each glass's atoms and volume at 0 K. Springs kept the hot anions from pairing. So fast a quench leaves more disorder than a real glass has, and the composition may really crystallise or unmix. VASP then calculated the cells in r²SCAN+rVV10 at one k-point, without spin. A learned potential proposes how the ions follow a strain or a field, and directions in which it slides are pinned. That can leave one cell's modulus a fifth too high. The moduli are Voigt's averages, an upper bound. Neighbours are counted within 1.32 times the cation's usual distance to its three nearest anions, and their means are over the cations. The mean bond length averages each kind of bond's median. The formation energy is from the elements' crystals and molecules, with no correction. The electrons' responses are plain r²SCAN's. The spectrum is of independent electrons on a finer mesh, with the empty bands raised by HSE06's shift. Tauc's line is fitted where α is 30,000 to 200,000 per cm, and no gap is given where it ends well below the cells' lowest transitions. The index is at 633 nm, from ε∞ in a finite field, with that spectrum's dispersion.", "check_against_measurements": {"summary": "Against measurements on dense films and bulk glasses of oxides and oxynitrides, this method's mean error, and its root-mean-square error in a change, were: density 1% low and 5% (45 cases); Young's modulus 18% low and 21% (29 cases); index 1% high and 3% (34 cases); dielectric constant κ 3% low and 37% (76 cases); Tauc gap 13% low and 23% (31 cases, and 1 with no value). Over amorphous materials of all sorts, they were 1% high and 2% for 50 bond lengths, and 1% high and 13% for 53 coordination numbers. No formation energy or thermal conductivity was compared.", "properties": {"density": {"bar": "met", "least_change_taken_as_resolved": "12%"}, "Young's modulus": {"bar": "missed, with an error in a change of 21% (23% among films), against a bar of 11% and 64% for predicting no change", "least_change_taken_as_resolved": "26%"}, "refractive index": {"bar": "missed, with an error in a change of 4.1% among films, against a bar of 3.5% and 19% for predicting no change", "least_change_taken_as_resolved": "7%"}, "dielectric constant κ": {"bar": "missed, with an error in a change of 37% (45% among films), against a bar of 15% and 90% for predicting no change", "least_change_taken_as_resolved": "57%"}, "Tauc gap": {"bar": "missed, with an error in a change of 23%, against a bar of 9% and 39% for predicting no change", "least_change_taken_as_resolved": "26%"}, "mean bond length": {"bar": "missed, with an error in a change of 2.7% among films, against a bar of 2% and 22% for predicting no change", "least_change_taken_as_resolved": "4%"}, "mean coordination number": {"bar": "missed, with an error in a change of 13% (15% among films), against a bar of 10% and 69% for predicting no change", "least_change_taken_as_resolved": "17%"}}}, "known_limit": "In the comparison with measurements, five of nine films with much La or Zr had a calculated κ of 1.6 to 1.8 times the measured one, though two of LaLuO₃ had a third too little. So a rise in κ that comes from adding either may not be real.", "density_g_per_cm3": {"mean": 5.499, "standard_error": 0.066, "cells": 6}, "youngs_modulus_gpa": {"mean": 116.98, "standard_error": 3.724, "cells": 6}, "refractive_index": {"mean": 1.981, "standard_error": 0.007, "cells": 4}, "static_dielectric_constant": {"mean": 15.853, "standard_error": 0.291, "cells": 4}, "tauc_gap_ev": {"mean": 5.414, "standard_error": 0.035, "cells": 4}, "mean_coordination": {"mean": 5.868, "standard_error": 0.053, "cells": 6}, "mean_bond_length_angstrom": {"mean": 2.08, "standard_error": 0.008, "cells": 6}, "formation_energy_ev_per_atom": {"mean": -3.491, "standard_error": 0.006, "cells": 6}, "neighbours": {"Hf": {"O": {"number": 6.257, "median_distance_angstrom": 2.107}}, "La": {"O": {"number": 7.222, "median_distance_angstrom": 2.516}}, "O": {"Hf": {"number": 0.549, "median_distance_angstrom": 2.107}, "La": {"number": 0.326, "median_distance_angstrom": 2.516}, "Si": {"number": 0.539, "median_distance_angstrom": 1.632}, "Zr": {"number": 1.586, "median_distance_angstrom": 2.134}}, "Si": {"O": {"number": 4.057, "median_distance_angstrom": 1.632}}, "Zr": {"O": {"number": 6.459, "median_distance_angstrom": 2.134}}}, "spectrum": {"note": "Near and below the gap it includes the defect states that so fast a quench leaves.", "photon_energy_ev": [4.4, 4.9, 5.4, 5.9, 6.4, 6.9, 7.4, 7.9, 8.4], "epsilon_2": [0.0, 0.0, 0.026, 0.364, 1.321, 2.636, 3.653, 4.202, 4.444]}, "notes_on_the_results": {"remarks": ["HSE06's highest filled and lowest empty levels at Γ, which may be a defect's, lie 5.19, 5.26, 5.16, 5.32 eV apart in the cells. It puts the six levels on each side of the gap 1.16 eV further apart, on average, than r²SCAN does.", "Tauc's line is fitted to the cells' mean r²SCAN spectrum of independent electrons, raised by that much, where α is 30,000 to 200,000 cm⁻¹. α first reaches 10,000 cm⁻¹ at 5.60 eV and 100,000 cm⁻¹ at 6.20 eV.", "The cells' own indices are 1.968, 1.970, 2.000, 1.985, and those cells' mean density is 5.422 g/cm³."]}, "run_times": ["melt and quench on the learned potential PET-MAD-S 1.6 (with VASP's single points, to correct its pressure), 6 runs (98 to 103 atoms): 6,581 to 9,302 s each on 4 vCPUs (AMD EPYC).", "r²SCAN+rVV10 relaxation in VASP, 6 runs (98 to 103 atoms): 290 to 2,246 s each on 16 vCPUs (AMD EPYC, Intel Xeon).", "r²SCAN response to a field in VASP, 4 runs (98 to 101 atoms): 1,763 to 2,628 s each on 16 vCPUs (AMD EPYC).", "r²SCAN+rVV10 force constants in VASP, 4 runs (98 to 101 atoms): 487 to 1,350 s each on 16 vCPUs (AMD EPYC, Intel Xeon).", "r²SCAN+rVV10 elastic constants in VASP, 6 runs (98 to 103 atoms): 838 to 2,016 s each on 16 vCPUs (AMD EPYC, Intel Xeon).", "HSE06 levels in VASP, 4 runs (98 to 101 atoms): 225 to 416 s each on 16 vCPUs (AMD EPYC).", "r²SCAN optical spectrum in VASP, 4 runs (98 to 101 atoms): 679 to 1,028 s each on 16 vCPUs (AMD EPYC)."]}